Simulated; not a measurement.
{"formula": "Rb3NaSe2", "space_group": "Ibam", "property": "effective masses", "method": {"name": "r²SCAN+rVV10 without spin–orbit coupling or phonons, as the bare bands' conductivity masses, averaged over each edge's carriers at 300 K", "program": "The DFT code and BoltzTraP2 26.3.1", "known_error": "We have no test on bands as narrow as its holes', whose masses depend strongly on the functional, and whose real carriers often hop as small polarons, while in our tests the electrons' masses of 12 semiconductors were 8% off HSE06's."}, "notes": ["A carrier's mass is the harmonic mean over directions.", "The distance to the next band is the least at one k-point, among the states within 0.1 eV of the edge.", "The remaining notes are on the crystal's structure and ground state.", "The gap in r²SCAN+rVV10 is typically 20 to 30% too narrow, by our tests."], "structure": {"cell": {"a": 7.769, "b": 15.789, "c": 6.977}, "sites": [["Rb", "4a", 0, 0, 0.25], ["Rb", "8j", 0.2069, 0.3206, 0], ["Na", "4b", 0.5, 0, 0.25], ["Se", "8j", 0.2118, 0.6105, 0]], "relaxed_in": "r²SCAN+rVV10", "starting_structure": "a calculated one from the Alexandria database"}, "values": {"electron_mass_mₑ": 0.3, "electron_masses_by_direction_mₑ": {"along a": 0.28, "along b": 0.3, "along c": 0.31}, "electron_density_of_states_mass_mₑ": 0.29, "effective_density_of_conduction_states_at_300_K_per_cm3": 3.9e+18, "conduction_bottom_at": "Γ", "distance_to_the_next_conduction_band_eV": 1.53, "hole_mass_mₑ": 4.9, "hole_masses_by_direction_mₑ": {"along c": 2.8, "along a": 5.1, "along b": 18}, "hole_density_of_states_mass_mₑ": 6.4, "effective_density_of_valence_states_at_300_K_per_cm3": 4e+20, "valence_top_at": "Γ", "distance_to_the_next_valence_band_eV": 0.0}, "ground_state": {"method": "r²SCAN+rVV10", "program": "dft", "energy_above_hull_meV_per_atom": 41, "magnetic_order": "none"}, "run_times": {"this_property": ["r²SCAN+rVV10 single point with band energies, 6 runs (12 atoms, 24 k-points): from 8 s (bands at 30 k-points) to 37 s (bands at 320 k-points) on 16 vCPUs (Intel Xeon), summing to 2.5 min.", "BoltzTraP2, band interpolation and Boltzmann transport (12 atoms, 9 bands, 456 irreducible k-points): 11 s on 4 vCPUs (Intel Xeon).", "Together these used 40 vCPU-minutes."]}}